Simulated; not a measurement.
{"formula": "SrSiN2", "space_group": "P2_1/c", "property": "electronic permittivity and Born charges", "method": {"name": "HSE06 perturbation theory, with the ions held, on the structure from r²SCAN", "program": "dft", "known_error": "In our tests of HSE06 on 19 crystals without moments, the electronic permittivity was typically 2% from the measured one, and at worst 35% too low."}, "notes": ["The indices and the reflectance, at normal incidence, hold well below the gap and above the vibrations, and the polarisability is by Clausius and Mossotti's relation. A single permittivity is a mean over directions, and the single index and the reflectance follow from the mean electronic permittivity. The principal indices are listed lowest first, and the birefringence is their spread.", "Tensors have x along a and y in the plane of a and b, and a Born tensor is that of the atom at its site's listed position, with a row for each direction of the field. An element's sites are numbered in the structure's order.", "The structure's stability wasn't tested in HSE06.", "The remaining notes are on the crystal's structure and ground state.", "The gap in r²SCAN is typically 20 to 30% too narrow, by our tests."], "structure": {"cell": {"a": 5.994, "b": 7.274, "c": 5.509, "beta": 113.49}, "sites": [["Sr", "4e", 0.1617, 0.0707, 0.3241], ["Si", "4e", 0.3926, 0.6413, 0.4343], ["N", "4e", 0.282, 0.7274, 0.1188], ["N", "4e", 0.2932, 0.0899, 0.9162]], "relaxed_in": "r²SCAN", "starting_structure": "a measured one from the Crystallography Open Database"}, "values": {"electronic_permittivity": 4.27, "refractive_index": 2.07, "principal_refractive_indices": [2.037, 2.077, 2.084], "birefringence": 0.047, "reflectance_below_the_gap": 0.121, "electronic_polarisability_Å3_per_formula_unit": 6.86, "electronic_permittivity_tensor": [[4.2, 0, -0.07], [0, 4.34, 0], [-0.07, 0, 4.27]], "born_charges_e": [{"site": "Sr", "mean": 2.54, "tensor": [[2.51, 0.05, -0.01], [0.07, 2.7, 0.01], [-0.04, 0.01, 2.42]]}, {"site": "Si", "mean": 2.81, "tensor": [[2.36, -0.47, -0.28], [-0.56, 3.02, -0.32], [-0.26, -0.16, 3.06]]}, {"site": "N1", "mean": -2.73, "tensor": [[-2.18, -0.34, 0.55], [-0.36, -2.74, 0.68], [0.52, 0.61, -3.28]]}, {"site": "N2", "mean": -2.62, "tensor": [[-2.69, 0.02, -0.27], [-0.03, -2.98, -0.07], [-0.23, -0.04, -2.19]]}]}, "ground_state": {"method": "r²SCAN", "program": "dft", "energy_above_hull_meV_per_atom": 0, "magnetic_order": "none"}, "notes_on_the_results": {"notes": ["The field's k-mesh was a little too coarse. So the response is corrected by two thirds of the change that r²SCAN shows from that mesh to a converged one, since HSE06's electronic permittivity changed by about that share in our tests. Uncorrected, its mean is 4.20."]}, "run_times": {"this_property": ["HSE06 single point (16 atoms, 12 k-points): 28 s on 16 vCPUs (AMD EPYC).", "HSE06 DFPT permittivity and Born charges with their ground state (16 atoms, 12 k-points): 3.0 min on 16 vCPUs (Intel Xeon).", "r²SCAN DFPT permittivity and Born charges with their ground state (16 atoms, 12 k-points): 60 s on 4 vCPUs (Intel Xeon).", "r²SCAN DFPT permittivity and Born charges with their ground state (16 atoms, 48 k-points, 4×4×4 k-mesh for the field's response in a reduced basis): 48 s on 16 vCPUs (AMD EPYC).", "Together these used 72 vCPU-minutes."]}}